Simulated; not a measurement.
{"formula": "Sr3AlP3", "space_group": "Cmce", "property": "point defect", "of": {"defect": "Al on P's site", "site": ["P", "8f", 0, 0.2075, 0.4003]}, "method": {"name": "HSE06 supercell at one k-point, with the atoms held where r²SCAN+rVV10 left them after a search in PBEsol, and corrected for its size", "program": "VASP 6.6.1, with our DFT code for the band gap and the permittivities, and pydefect 0.10.1 for the correction"}, "notes": ["Charges from +4 to −2 were calculated, in a supercell of 56 atoms whose images lie 9.9 Å apart. There, at one mean-value k-point, away from Γ, VASP relaxed 27 defect structures with PBEsol, and then, with r²SCAN+rVV10, the best at each charge that the defect held. A relaxation stops, often at its first step in the second functional, once it is predicted to gain under 4 meV more in the first or 8 meV in the second, and that gain is counted. One that runs out of steps may have up to 50 meV left. The size correction (after Kumagai and Oba) uses a static permittivity of 14.5 to 16.3 by axis. Of two sites it is on the one that is lowest at a charge of −2, by 0.22 eV in PBEsol. Its other charges were started only there, and on another site its levels may differ.", "The remaining notes are on the crystal's structure and ground state.", "The gap in r²SCAN+rVV10 is typically 20 to 30% too narrow, by our tests."], "caution": "Some of these results are doubtful; see the notes after them.", "structure": {"cell": {"a": 18.642, "b": 6.435, "c": 12.372}, "sites": [["Sr", "8f", 0, 0.1688, 0.1529], ["Sr", "16g", 0.1772, 0.1848, 0.8684], ["Al", "8d", 0.4159, 0, 0], ["P", "8f", 0, 0.2075, 0.4003], ["P", "16g", 0.1576, 0.2004, 0.6189]], "relaxed_in": "r²SCAN+rVV10", "starting_structure": "a calculated one from the Alexandria database"}, "values": {"host_band_gap_eV": 1.79, "stable_charges": null, "transition_levels": [{"charges": "+4/+3", "above_valence_band_eV": 0.12, "below_conduction_band_eV": 1.67}, {"charges": "+3/+1", "above_valence_band_eV": null, "below_conduction_band_eV": null}, {"charges": "+1/0", "above_valence_band_eV": 0.79, "below_conduction_band_eV": 1.01}, {"charges": "0/-1", "above_valence_band_eV": 1.22, "below_conduction_band_eV": 0.58}]}, "ground_state": {"method": "r²SCAN+rVV10", "program": "our DFT code", "energy_above_hull_meV_per_atom": 0, "magnetic_order": "none"}, "notes_on_the_results": {"notes": ["VASP then ran HSE06 on seven of the defect's structures and on the perfect cell, with the atoms held. Those are the states that were stable in r²SCAN or might become so, and the hybrid hasn't tested any other charge. The valence-band top is the perfect cell's highest level, moved by r²SCAN's step from its k-point to the true top, and the gap of 1.8 eV is HSE06's by our DFT code.", "The study in r²SCAN has these doubts. The closed shell at a charge of +2 came out unstable beside a stable open one, from whose structure it wasn't started. So a lower form or spin of it may have been missed, and its energy and levels aren't settled. That charge may be the lowest in mid-gap, so the energy there isn't settled. The hybrid ran only on its structures, so a level beside a charge of +2 isn't settled here either.", "As the Fermi level rises through the gap, the defect's charge seems to go from +4 to +3, then +1, then 0, then −1. (+4/+3) lies 0.12 eV above the valence-band top and 1.67 eV below the conduction-band bottom. (+3/+1) isn't settled, and came out 0.64 eV above the valence-band top and 1.15 eV below the conduction-band bottom. It takes more than one electron at once (negative U), and there the charge +2 lies 0.10 eV higher. (+1/0) lies 0.79 eV above the valence-band top and 1.01 eV below the conduction-band bottom. (0/−1) lies 1.22 eV above the valence-band top and 0.58 eV below the conduction-band bottom.", "Counting from the valence-band top, the study from r²SCAN+rVV10's energies, in the same gap, has (+4/+3) at 0.09 eV; (+3/+1) at 0.61 eV; (+1/0) at 0.76 eV; (0/−1) at 1.23 eV. Not all of that study's levels are settled.", "At a charge of −1, with one unpaired electron and 37% of the atoms' spin on one Al, it has 2 Al at 2.55 Å and 6 Sr at 3.12 to 3.61 Å, where P had 2 Al at 2.40 Å and 6 Sr at 3.04 to 3.53 Å. At a charge of 0, with two unpaired electrons and 32% of the atoms' spin on one Al, it has 2 Al at 2.60 Å and 6 Sr at 3.14 to 3.63 Å, where P had 2 Al at 2.40 Å and 6 Sr at 3.04 to 3.53 Å. At a charge of +1, with one unpaired electron and 58% of the atoms' spin on one Al and two P, it has 2 Al at 2.62 Å and 5 Sr at 3.15 to 3.40 Å, where P had 2 Al at 2.40 Å and 5 Sr at 3.04 to 3.40 Å. At a charge of +3, with one unpaired electron and 35% of the atoms' spin on one Al, it has 2 P at 2.41 Å, 1 Al at 2.60 Å and 2 Sr at 2.99 to 3.06 Å, where P had 2 Al at 2.40 Å and 5 Sr at 3.04 to 3.40 Å (of which 3 Sr are now 3.79 to 5.28 Å away and 1 Al is now 4.28 Å away), and lies 2.2 Å off the site, and one Sr atom has moved 0.8 Å away from the defect's site. At a charge of +4, it has 2 P at 2.32 Å, 1 Al at 2.65 Å and 2 Sr at 3.08 Å, where P had 2 Al at 2.40 Å and 5 Sr at 3.04 to 3.40 Å (of which 3 Sr are now 3.97 to 5.52 Å away and 1 Al is now 4.52 Å away), and lies 2.4 Å off the site, and one Sr atom has moved 0.9 Å away from the defect's site.", "That near the valence-band top, and at so high a charge, (+4/+3) may not lie in the gap at all, given the error of the correction for the cell's size.", "No charge more positive than +4 was calculated, though it may reach one, so a level may be missing. Each charge's spin was chosen at a k-point that splits degenerate levels, and in PBEsol unless another came close there, so a higher one may be the true one. At a charge of +3 and +4 it has moved so far that it is really an interstitial beside a vacancy. Only the nearest neighbours are listed, so longer bonds may be left out.", "In r²SCAN another spin lay about as low at a charge of +1 and 0. The hybrid wasn't run with that spin, so such a charge may be more stable than it seems here.", "The remaining notes are on the crystal's structure and ground state.", "Learned potentials relaxed some other structures of this formula and put them higher, and DFT didn't calculate them, so one may still be lower."], "on_the_method": {"known_error": "This sort of defect wasn't checked systematically, but donors' levels deeper than 0.1 eV were 0.3 eV from measured ones on average, and anion vacancies' 0.5 eV."}}, "run_times": {"this_property": ["Our DFT code, r²SCAN single point (28 atoms, 12 k-points): 15 s on 4 vCPUs (AMD EPYC).", "Our DFT code, r²SCAN single point (28 atoms, 48 k-points): 19 s on 16 vCPUs (AMD EPYC).", "Our DFT code, r²SCAN single point with band energies (28 atoms, 12 k-points, bands at 31 k-points): 17 s on 16 vCPUs (AMD EPYC).", "Our DFT code, r²SCAN single point with band energies (28 atoms, 12 k-points, bands at 4 k-points): 19 s on 4 vCPUs (AMD EPYC).", "Our DFT code, HSE06 single point (28 atoms, 12 k-points): 90 s on 32 vCPUs (AMD EPYC).", "Our DFT code, r²SCAN single point with band energies (28 atoms, 45 k-points, bands at 4 k-points): 10 s on 16 vCPUs (AMD EPYC).", "Our DFT code, r²SCAN DFPT Γ-point phonons, permittivity and Born charges with their ground state (28 atoms, 45 k-points, further k-points of its own for the field's response): 3.6 min on 16 vCPUs (AMD EPYC).", "pydefect, finite-size charge corrections, 36 runs: 2 to 4 s each on 4 vCPUs (AMD EPYC), summing to 97 s.", "Its runs, timed or not, include those on the perfect crystal, and the semilocal search for the defect's structures."]}}